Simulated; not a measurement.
{"formula": "Ni3Sn4", "space_group": "C2/m", "property": "relaxed structure and ground state", "method": {"name": "r²SCAN+D3", "program": "dft", "in_general": "The crystal is relaxed with density functional theory in a plane-wave PAW code, using r²SCAN+D3, with spin. That is r²SCAN, a meta-GGA functional, with the D3(BJ) correction for dispersion forces. DFT starts from a learned potential's guess (PET-MAD or PET-OMat) where that lies near the starting structure, and from the starting structure too where the guess goes far. A few collinear magnetic orders are tried wherever a moment survives, and the relaxation keeps the starting symmetry unless such an order lowers it. All this is at 0 K, for perfectly ordered crystals, without zero-point energy, spin–orbit coupling or a Hubbard U. D3 adds an attraction between pairs of atoms, whose strength goes by their elements and their numbers of neighbours. It is used with Becke–Johnson damping and without its three-body term. D4 has one, but its pair terms differ too, since they depend on charges and have other fitted numbers. In the binding between layers, chains or molecules, that difference outweighed the triples in about half of 38 crystals that we compared. For some elements the pairs' strength can change abruptly with the number of neighbours, which put steps of up to 75 meV per atom in the energies of their measured crystals as we scaled the cells. Such steps turned up with Cr, Mn, Fe, Co, Ni, Ge, Mo, Tc, Ru, Pd, In, Sn, W, Re, Tl and Pb, though seldom with some of them.", "caveats": ["Grey tin, the reference for Sn, really lies about 0.02 eV per atom below white tin, the metal (Mehl et al., arXiv:2010.07168), and r²SCAN makes that 0.13. So a metal's formation energy can be about 0.1 eV too high for each Sn atom, as our fit to measured intermetallics also finds, with a wide scatter. That changes its energy above competing phases only as far as elemental Sn is one of those competing phases."]}, "notes": ["Grey tin, the reference for Sn, really lies about 0.02 eV per atom below white tin, the metal (Mehl et al., arXiv:2010.07168), and r²SCAN makes that 0.13. So a metal's formation energy can be about 0.1 eV too high for each Sn atom, as our fit to measured intermetallics also finds, with a wide scatter. That changes its energy above competing phases only as far as elemental Sn is one of those competing phases.", "The dispersion term of r²SCAN+D3 can change abruptly with an atom's number of neighbours. As we scaled measured crystals' cells, this put steps of up to 15 meV per atom in the energies of some with Ni, and of up to 6 meV per atom in the energies of some with Sn. We didn't check this crystal or its elements' references for such a step. One could make its cell and energy wrong."], "values": {"volume_Å3_per_atom": 17.45, "density_g_per_cm3": 8.85, "formation_energy_eV_per_atom": -0.209, "band_gap_eV": 0.0, "magnetic_order": "none"}, "structure": {"cell": {"a": 12.117, "b": 4.035, "c": 5.175, "beta": 105.16}, "sites": [["Ni", "2a", 0, 0, 0], ["Ni", "4i", 0.2155, 0, 0.336], ["Sn", "4i", 0.172, 0, 0.8122], ["Sn", "4i", 0.4276, 0, 0.6862]], "relaxed_in": "r²SCAN+D3", "starting_structure": "a measured one from the Crystallography Open Database", "before_relaxation": {"space_group": "C2/m", "cell": {"a": 12.214, "b": 4.06, "c": 5.219, "beta": 105}, "sites": [["Ni", "2a", 0, 0, 0], ["Ni", "4i", 0.2147, 0, 0.3369], ["Sn", "4i", 0.1718, 0, 0.8123], ["Sn", "4i", 0.4286, 0, 0.6864]]}}, "measured": ["Measured at an unlisted temperature: a = 12.214 Å, b = 4.060 Å, c = 5.219 Å and β = 105.00° (Jeitschko and Jaberg, Acta Crystallographica B 38, 598, 1982; COD 2106093). The relaxed volume is 2.3% smaller. In the measured cell, the relaxed fractional coordinates put every atom within 0.02 Å of its measured place."], "notes_on_the_results": {"notes": ["Relaxed Ni₃Sn₄: space group C2/m, 7 atoms in the primitive cell, 17.45 Å³ per atom, 8.85 g/cm³", "Neighbours: Ni1 has 6 Sn (2 at 2.52 and 4 at 2.59 Å) and 2 Ni at 2.73 Å. Ni2 has 7 Sn at 2.62 to 2.73 Å and 3 Ni (2 at 2.63 and 1 at 2.73 Å). Sn1 has 5 Ni at 2.52 to 2.66 Å and 5 Sn (2 at 3.08, 2 at 3.25 and 1 at 3.33 Å). Sn2 has 5 Ni (2 at 2.59, 2 at 2.64 and 1 at 2.73 Å) and 5 Sn at 2.93 to 3.33 Å.", "Formation energy: −0.209 eV per atom, from ferromagnetic fcc Ni (space group Fm-3m) and grey Sn (space group Fd-3m).", "Magnetism: no moments. No lower state came from starting with parallel spins.", "Band gap (r²SCAN+D3): none, so it is a metal. The density of states at the Fermi level, averaged over about 0.1 eV, is 0.38 per eV per atom."]}, "run_times": {"this_calculation": ["r²SCAN+D3 single point, 4 runs (7 atoms): from 9 s (280 k-points, light settings) to 15 s (280 k-points, spin-polarised, light settings) on 4 vCPUs (Intel Xeon), summing to 49 s.", "r²SCAN+D3 single point (7 atoms, 768 k-points): 6 s on 16 vCPUs (AMD EPYC).", "r²SCAN+D3 relaxation (7 atoms, 315 k-points, 6 steps): 7 s on 16 vCPUs (AMD EPYC).", "r²SCAN+D3 single point with band energies (7 atoms, 392 k-points, bands at 540 k-points): 11 s on 16 vCPUs (AMD EPYC).", "s-dftd3, D3 dispersion energies at several volumes (7 atoms): 1 s on 4 vCPUs (AMD EPYC).", "Together these used 9.7 vCPU-minutes."]}}